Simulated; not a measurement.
{"formula": "ScTaP2", "space_group": "R3m", "property": "electric field gradients and quadrupole couplings", "method": {"name": "r²SCAN", "program": "dft", "known_error": "In our tests on 74 crystals, 83 quadrupole couplings of various elements lay typically 10% from the measured ones, and within 25% four times in five, though small ones can be far off."}, "notes": ["The gradients are for atoms at rest. Vzz is the tensor's principal value of largest size. A coupling is the size of eQVzz/h, for the isotope's tabulated quadrupole moment Q (Stone, IAEA, INDC(NDS)-0833, 2021). A site's number counts its element's sites in the structure's order.", "Spin–orbit coupling is left out, which can move the gradients at and beside Ta. In our tests it moved some heavy elements' by next to nothing, and Bi's in Bi₂Se₃ by over half."], "caution": "Some of these results are doubtful; see the notes after them.", "values": {"sites": {"Sc": {"Vzz_1e21_V_per_m2": -0.38, "asymmetry": 0.0, "Vzz_axis": "along c", "isotope": "45Sc", "quadrupole_coupling_size_MHz": 2.01, "highest_NQR_line_MHz": 0.431}, "Ta": {"Vzz_1e21_V_per_m2": -13.1, "asymmetry": 0.0, "isotope": "181Ta", "quadrupole_coupling_size_MHz": 1004, "highest_NQR_line_MHz": 215}, "P1": {"Vzz_1e21_V_per_m2": -0.24, "asymmetry": 0.0}, "P2": {"Vzz_1e21_V_per_m2": 0.79, "asymmetry": 0.0}}}, "structure": {"cell": {"a": 3.553, "c": 18.799}, "sites": [["Sc", "3a", 0, 0, 0], ["Ta", "3a", 0, 0, 0.1744], ["P", "3a", 0, 0, 0.4257], ["P", "3a", 0, 0, 0.5846]], "relaxed_in": "r²SCAN", "starting_structure": "a calculated one from the Alexandria database"}, "ground_state": {"method": "r²SCAN", "program": "dft", "energy_above_hull_meV_per_atom": 84, "magnetic_order": "none"}, "notes_on_the_results": {"notes": ["At Ta, P1 and P2, a coarser mesh of k-points may change the gradient by up to a quarter, or by 0.04 × 10²¹ V/m² where it is small."]}, "run_times": {"this_property": ["r²SCAN single point with electric field gradients (4 atoms, 16,384 k-points): 19 s on 16 vCPUs (AMD EPYC).", "r²SCAN single point with electric field gradients (4 atoms, 6,250 k-points): 33 s on 4 vCPUs (AMD EPYC).", "Together these used 7.3 vCPU-minutes."]}}